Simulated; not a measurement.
{"subject": "A step of wet etching: the Si–Si bond of Si(SiH₃)(OH)F–SiH₃, attacked in water by HF, with 3 further water molecules", "context": "The cluster is a free molecule that stands for one site of silicon, with no lattice to hold it. The etchant is met in dilute HF. Clusters and etchants are crossed systematically, so this needn't be a workable etch, and one step's rate isn't a film's etch rate.", "cluster_smiles": "O[Si:1](F)([SiH3])[SiH3:2]", "etchant_smiles": "[FH:3]", "numbered_atoms": "1 is the centre, 2 leaves it, and 3 or an atom like it attacks. Protons on N, O, S and halogens are free to move, so the names are of the starting forms.", "total_charge": 0, "method": {"search": "A learned potential (OrbMol-v2), with a correction for the solvent that we fitted to DFT, searched at random for the complexes, intermediates and saddles, with protons passing directly or by way of the other molecules. It kept only paths on which the named etchant breaks the named bond, though a water may bind the centre too, and which leave the cluster's other bonds whole. So an attack by another of the molecules, on another bond or on a capping group may be faster. Most of that search ran on a quicker network that we taught to copy the potential, which then refined the lowest. All structures are closed shells, so no path by way of radicals, or of the solid's own electrons and holes, was searched.", "structures_and_vibrations": "B3LYP-D4 in PySCF, in a C-PCM continuum of water with SMD's radii (but at least 2 Å for metals), then converged the lowest candidates, followed each saddle downhill to both its ends by relaxations in short steps, and gave the vibrations, by differences of its forces. Its basis is def2-SVP on H to F, and def2-TZVP on heavier atoms without the main groups' f functions, with diffuse functions on N, chalcogens and halogens. Every structure, vibration and energy here is from DFT or beyond. ", "energies": "Final energies are single points by PySCF, in the def2-TZVPD basis with density fitting, in SMD's continuum of water at 25 °C, with SMD18's radii for Br and I and at least 2 Å for each metal. Elements past Kr have def2's scalar-relativistic core potentials, and there is no other relativity, no spin–orbit coupling and no counterpoise correction. The second continuum is C-PCM, with 1.2 times the van der Waals radii (1.32 Å for H, and at least 2.4 Å for metals) and no surface tensions. The values in a vacuum are on the same structures. There most ions with two or more negative charges don't bind their last electrons, which only the basis holds in. CCSD(T) is a composite estimate of its basis limit in a vacuum, with ωB97M-V's solvation energy added: Hartree–Fock in quadruple zeta, MP2's correlation extrapolated from triple and quadruple zeta (both by PySCF), and Psi4's DLPNO-CCSD(T) less its local MP2 in triple zeta, with its normal cut-offs, but for a tight one on pairs and looser ones on triples. The bases are jun-cc-pV(n+d)Z for H, B to F and Al to Cl, cc-pwCVnZ for the d block, and aug-cc-pwCVnZ less its highest diffuse shell for the heavier p block, with core potentials from Cu on. The d block's outer cores and the heavier p block's d shells are correlated, and other cores are frozen. On 14 small reactions of ours, the local approximation was 0.014 eV (0.6% of their mean size) from canonical CCSD(T) on average, and at most 0.04 eV (3%), and bound every complex a little too weakly.", "charges_and_bond_orders": "Charges, Wiberg's bond orders (both in intrinsic atomic orbitals) and frontier levels are ωB97M-V's in SMD. Atoms are numbered by their lines in that point's own structure, and angles are in degrees.", "free_energies": "A free energy adds to each method's energy the zero-point and thermal terms of a rigid rotor and harmonic oscillator, with Grimme's free-rotor entropy for soft modes, at 1 mol/L. Each state is the lowest arrangement that was found for it, with no symmetry number or entropy of conformers, so values are for one bond. Changes of conformer and of hydrogen bonds, the moves of protons away from an intermediate's centre or within the reactants' and products' complexes, and a metal's uptake of water are all taken to be fast.", "barriers_and_rates": "The barrier is the largest rise in free energy along the path, from the separate reactants, their complex, or any intermediate that is reached before that rise's top. B3LYP-D4, with estimated thermal terms, judges which minima off the path are so reached. But where such a minimum seemed deep enough to raise the barrier, and its way in lay within about 30 kJ/mol of that top, ωB97M-V at 25 °C settles it for all methods. Every method's barrier is along the path that is lowest by ωB97M-V, which needn't be its own lowest. Rates are Eyring's, with no tunnelling or recrossing. The continuum is that of pure water at 25 °C at every temperature, which is a rough stand-in for a hot or concentrated bath, and its own entropy is counted in the energy. Bringing molecules together costs a gas's entropy here, so a barrier from the separate reactants probably grows too fast with temperature, by roughly 15 kJ/mol in 100 K, and these rates give no reliable activation energy."}, "known_errors": "These calculations missed their check against measurements, in every method. On 31 measured rates of molecules in water, ωB97M-V's barriers are 13 kJ/mol (17%) off on average, which is over a hundredfold in rate. It orders 49 of 53 clearly different pairs of molecules' rates rightly, but its differences are about as far off as the measured ones are large. Against 19 etch rates of Si, Ge and their compounds, each taken as one site's barrier, it's 27 kJ/mol (30%) off, and orders only 16 of 21 clear pairs rightly, so it doesn't predict selectivities. Its 22 activation energies are 30 kJ/mol (51%) too low on average. No molecule tested an oxidation, fluoride's attack on Si, or any bond of Si or Ge but Si–O, and nothing tested HfO₂, ZrO₂, a low-k film or any III–V compound but AlN. For Si–Si and Si–H bonds, ωB97M-V's barriers are 4 kJ/mol (5%) off on average against five etch rates of silicon, in baths with no oxidant. In our own tests, three new searches in place of the one, with an earlier and less thorough way of following them up, moved 102 barriers by 4 kJ/mol (6%) on average, 13 of them by over 10, and by at most 26. Converging and vibrating the structures again in a triple-zeta basis on every atom moved 21 smaller cases' barriers by 1.2 kJ/mol (1.4%) on average, and by at most 4. The forces leave out the grid's response. Adding it, on a finer grid, moved 34 structures' free energies by 0.3 kJ/mol on average (0.4% of a typical barrier), and by at most 3.", "separate_reactants": {"about": "The zero of every level is the cluster alone at 1 mol/L, and the etchant together with its waters at 1 mol/L, each in the continuum.", "cluster": {"centre": "Si2", "centre's_charge": 1.12, "centre's_neighbours": [{"atoms": "Si2–Si5", "group": "SiH₃, which leaves", "length_ang": 2.352, "bond_order": 0.94, "charge": 0.35}, {"atoms": "Si2–O1", "group": "OH", "length_ang": 1.651, "bond_order": 0.79, "charge": -0.9, "hydrogen_bonds_accepted": 0, "angle_from_the_leaving_atom": 106}, {"atoms": "Si2–F3", "group": "F", "length_ang": 1.642, "bond_order": 0.59, "charge": -0.6, "hydrogen_bonds_accepted": 0, "angle_from_the_leaving_atom": 107}, {"atoms": "Si2–Si4", "group": "SiH₃", "length_ang": 2.356, "bond_order": 0.93, "charge": 0.33, "angle_from_the_leaving_atom": 118}], "highest_filled_eV": -9.457, "lowest_empty_eV": 0.825}, "etchant_with_its_waters": {"molecules": "HF + 3 H₂O", "highest_filled_eV": -11.694}}, "mechanism": "associative: the centre takes a new group, and the bond breaks afterwards", "lowest_path_found": [{"point": "the reactants' complex", "molecules": "Si₃H₇OF + HF + 3 H₂O", "free_energy_at_25_C_kJ_per_mol": {"ωB97M-V": 19.9, "PBE0-D3(BJ)": 14.1, "r²SCAN-D4": 14.7, "LC-ωPBE-D3(BJ)": 17.7, "CCSD(T)": 22.7, "ωB97M-V in C-PCM": 23.0}, "energy_without_thermal_terms_by_ωB97M-V_kJ_per_mol": -32.5, "centre": "Si2", "centre's_charge": 1.11, "centre's_neighbours": [{"atoms": "Si2–Si5", "group": "SiH₃, which leaves", "length_ang": 2.354, "bond_order": 0.94, "charge": 0.34}, {"atoms": "Si2–O1", "group": "OH", "length_ang": 1.645, "bond_order": 0.8, "charge": -0.9, "hydrogen_bonds_accepted": 1, "angle_from_the_leaving_atom": 108}, {"atoms": "Si2–F3", "group": "F", "length_ang": 1.643, "bond_order": 0.59, "charge": -0.59, "hydrogen_bonds_accepted": 0, "angle_from_the_leaving_atom": 107}, {"atoms": "Si2–Si4", "group": "SiH₃", "length_ang": 2.359, "bond_order": 0.93, "charge": 0.32, "angle_from_the_leaving_atom": 116}]}, {"point": "saddle 1", "what": "Between the two ends of its descents, Si2–F6 forms, H18 moves from O7 to O8 and H22 moves from F6 to O7.", "unstable_mode_per_cm": "122i", "that_mode_mostly_changes": ["Si2–F6", "F6–H22"], "free_energy_at_25_C_kJ_per_mol": {"ωB97M-V": 31.7, "PBE0-D3(BJ)": 33.6, "r²SCAN-D4": 27.4, "LC-ωPBE-D3(BJ)": 32.5, "CCSD(T)": 44.2, "ωB97M-V in C-PCM": 39.0}, "energy_without_thermal_terms_by_ωB97M-V_kJ_per_mol": -22.0, "centre": "Si2", "centre's_charge": 1.13, "centre's_neighbours": [{"atoms": "Si2–Si5", "group": "SiH₃, which leaves", "length_ang": 2.347, "bond_order": 0.93, "charge": 0.33}, {"atoms": "Si2–O1", "group": "OH", "length_ang": 1.679, "bond_order": 0.71, "charge": -0.87, "hydrogen_bonds_accepted": 1, "angle_from_the_leaving_atom": 116}, {"atoms": "Si2–F3", "group": "F", "length_ang": 1.669, "bond_order": 0.54, "charge": -0.62, "hydrogen_bonds_accepted": 0, "angle_from_the_leaving_atom": 102}, {"atoms": "Si2–Si4", "group": "SiH₃", "length_ang": 2.346, "bond_order": 0.93, "charge": 0.35, "angle_from_the_leaving_atom": 120}, {"atoms": "Si2–F6", "group": "F", "length_ang": 2.281, "bond_order": 0.17, "charge": -0.62, "hydrogen_bonds_accepted": 1, "angle_from_the_leaving_atom": 79}], "other_changing_bonds": [{"atoms": "F6–H22", "length_ang": 1.253, "bond_order": 0.31}, {"atoms": "O7–H18", "length_ang": 1.037, "bond_order": 0.63}, {"atoms": "O7–H22", "length_ang": 1.114, "bond_order": 0.52}, {"atoms": "O8–H18", "length_ang": 1.507, "bond_order": 0.2}]}, {"point": "intermediate 1", "what": "an adduct", "molecules": "Si₃H₇OF₂⁻ + H₃O⁺ + 2 H₂O", "free_energy_at_25_C_kJ_per_mol": {"ωB97M-V": 23.2, "PBE0-D3(BJ)": 26.4, "r²SCAN-D4": 20.9, "LC-ωPBE-D3(BJ)": 25.7, "CCSD(T)": 35.0, "ωB97M-V in C-PCM": 33.8}, "energy_without_thermal_terms_by_ωB97M-V_kJ_per_mol": -39.1, "centre": "Si2", "centre's_charge": 1.18, "centre's_neighbours": [{"atoms": "Si2–Si5", "group": "SiH₃, which leaves", "length_ang": 2.356, "bond_order": 0.91, "charge": 0.3}, {"atoms": "Si2–O1", "group": "OH", "length_ang": 1.717, "bond_order": 0.65, "charge": -0.84, "hydrogen_bonds_accepted": 1, "angle_from_the_leaving_atom": 117}, {"atoms": "Si2–F3", "group": "F", "length_ang": 1.746, "bond_order": 0.46, "charge": -0.67, "hydrogen_bonds_accepted": 0, "angle_from_the_leaving_atom": 94}, {"atoms": "Si2–Si4", "group": "SiH₃", "length_ang": 2.355, "bond_order": 0.92, "charge": 0.32, "angle_from_the_leaving_atom": 124}, {"atoms": "Si2–F6", "group": "F", "length_ang": 1.808, "bond_order": 0.39, "charge": -0.64, "hydrogen_bonds_accepted": 1, "angle_from_the_leaving_atom": 87}]}, {"point": "saddle 2", "what": "Between the two ends of its descents, Si2–Si5 breaks.", "unstable_mode_per_cm": "42i", "that_mode_mostly_changes": ["Si2–Si5"], "free_energy_at_25_C_kJ_per_mol": {"ωB97M-V": 74.7, "PBE0-D3(BJ)": 76.3, "r²SCAN-D4": 69.7, "LC-ωPBE-D3(BJ)": 90.6, "CCSD(T)": 89.5, "ωB97M-V in C-PCM": 88.5}, "energy_without_thermal_terms_by_ωB97M-V_kJ_per_mol": 18.9, "centre": "Si2", "centre's_charge": 1.56, "centre's_neighbours": [{"atoms": "Si2–Si5", "group": "SiH₃, which leaves", "length_ang": 3.235, "bond_order": 0.2, "charge": -0.24}, {"atoms": "Si2–O1", "group": "OH", "length_ang": 1.651, "bond_order": 0.73, "charge": -0.87, "hydrogen_bonds_accepted": 1, "angle_from_the_leaving_atom": 84}, {"atoms": "Si2–F3", "group": "F", "length_ang": 1.637, "bond_order": 0.58, "charge": -0.6, "hydrogen_bonds_accepted": 0, "angle_from_the_leaving_atom": 174}, {"atoms": "Si2–Si4", "group": "SiH₃", "length_ang": 2.326, "bond_order": 0.93, "charge": 0.32, "angle_from_the_leaving_atom": 79}, {"atoms": "Si2–F6", "group": "F", "length_ang": 1.621, "bond_order": 0.61, "charge": -0.58, "hydrogen_bonds_accepted": 0, "angle_from_the_leaving_atom": 75}]}, {"point": "intermediate 2", "what": "an intermediate with the bond broken and a new group on the centre", "molecules": "Si₂H₄OF₂ + SiH₃⁻ + H₃O⁺ + 2 H₂O", "free_energy_at_25_C_kJ_per_mol": {"ωB97M-V": 61.2, "PBE0-D3(BJ)": 60.8, "r²SCAN-D4": 50.4, "LC-ωPBE-D3(BJ)": 75.9, "CCSD(T)": 72.3, "ωB97M-V in C-PCM": 70.8}, "energy_without_thermal_terms_by_ωB97M-V_kJ_per_mol": 16.3, "centre": "Si2", "centre's_charge": 1.62, "centre's_neighbours": [{"atoms": "Si2–Si5", "group": "SiH₃, which leaves", "length_ang": 4.188, "bond_order": 0, "charge": -0.22}, {"atoms": "Si2–O1", "group": "OH", "length_ang": 1.62, "bond_order": 0.8, "charge": -0.9, "hydrogen_bonds_accepted": 1, "angle_from_the_leaving_atom": 43}, {"atoms": "Si2–F3", "group": "F", "length_ang": 1.617, "bond_order": 0.63, "charge": -0.58, "hydrogen_bonds_accepted": 0, "angle_from_the_leaving_atom": 131}, {"atoms": "Si2–Si4", "group": "SiH₃", "length_ang": 2.336, "bond_order": 0.92, "charge": 0.32, "angle_from_the_leaving_atom": 73}, {"atoms": "Si2–F6", "group": "F", "length_ang": 1.618, "bond_order": 0.62, "charge": -0.59, "hydrogen_bonds_accepted": 0, "angle_from_the_leaving_atom": 122}]}, {"point": "saddle 3", "what": "Between the two ends of its descents, H23 moves from O8 to Si5.", "unstable_mode_per_cm": "368i", "that_mode_mostly_changes": ["Si5–H23", "O8–H23"], "free_energy_at_25_C_kJ_per_mol": {"ωB97M-V": 55.6, "PBE0-D3(BJ)": 56.9, "r²SCAN-D4": 45.7, "LC-ωPBE-D3(BJ)": 72.4, "CCSD(T)": 62.8, "ωB97M-V in C-PCM": 62.1}, "energy_without_thermal_terms_by_ωB97M-V_kJ_per_mol": 15.3, "note": "By ωB97M-V, with the thermal terms, it lies under a neighbouring minimum, and so is no barrier from that side.", "centre": "Si2", "centre's_charge": 1.62, "centre's_neighbours": [{"atoms": "Si2–Si5", "group": "SiH₃, which leaves", "length_ang": 4.361, "bond_order": 0, "charge": -0.12}, {"atoms": "Si2–O1", "group": "OH", "length_ang": 1.619, "bond_order": 0.81, "charge": -0.88, "hydrogen_bonds_accepted": 1, "angle_from_the_leaving_atom": 43}, {"atoms": "Si2–F3", "group": "F", "length_ang": 1.625, "bond_order": 0.61, "charge": -0.57, "hydrogen_bonds_accepted": 1, "angle_from_the_leaving_atom": 89}, {"atoms": "Si2–Si4", "group": "SiH₃", "length_ang": 2.332, "bond_order": 0.94, "charge": 0.36, "angle_from_the_leaving_atom": 154}, {"atoms": "Si2–F6", "group": "F", "length_ang": 1.614, "bond_order": 0.63, "charge": -0.58, "hydrogen_bonds_accepted": 0, "angle_from_the_leaving_atom": 78}], "other_changing_bonds": [{"atoms": "Si5–H23", "length_ang": 2.025, "bond_order": 0.37}, {"atoms": "O8–H23", "length_ang": 1.119, "bond_order": 0.52}]}, {"point": "the products' complex", "molecules": "Si₂H₄OF₂ + SiH₄ + 3 H₂O", "free_energy_at_25_C_kJ_per_mol": {"ωB97M-V": -110.6, "PBE0-D3(BJ)": -88.5, "r²SCAN-D4": -102.7, "LC-ωPBE-D3(BJ)": -96.1, "CCSD(T)": -107.2, "ωB97M-V in C-PCM": -111.3}, "energy_without_thermal_terms_by_ωB97M-V_kJ_per_mol": -155.6, "centre": "Si2", "centre's_charge": 1.63, "centre's_neighbours": [{"atoms": "Si2–Si5", "group": "SiH₄, which leaves", "length_ang": 4.098, "bond_order": 0, "charge": 0.57}, {"atoms": "Si2–O1", "group": "OH", "length_ang": 1.606, "bond_order": 0.83, "charge": -0.9, "hydrogen_bonds_accepted": 1}, {"atoms": "Si2–F3", "group": "F", "length_ang": 1.618, "bond_order": 0.62, "charge": -0.59, "hydrogen_bonds_accepted": 0}, {"atoms": "Si2–Si4", "group": "SiH₃", "length_ang": 2.333, "bond_order": 0.93, "charge": 0.33}, {"atoms": "Si2–F6", "group": "F", "length_ang": 1.619, "bond_order": 0.62, "charge": -0.59, "hydrogen_bonds_accepted": 0}]}], "barrier": {"at_25_C_kJ_per_mol": {"ωB97M-V": 74.7, "PBE0-D3(BJ)": 76.3, "r²SCAN-D4": 69.7, "LC-ωPBE-D3(BJ)": 90.6, "CCSD(T)": 89.5, "ωB97M-V in C-PCM": 88.5}, "range_over_the_methods_kJ_per_mol": 20.9, "that_range_as_percent_of_ωB97M-V's_barrier": 28, "by_ωB97M-V_it_runs": "from the separate reactants to saddle 2", "its_parts_by_ωB97M-V_kJ_per_mol": {"energy_in_a_vacuum": 95.7, "the_continuum": -76.8, "zero_point_energy": 4.7, "thermal_enthalpy": -0.5, "minus_T_times_entropy": 51.6}, "the_same_rise_by_the_structures'_B3LYP-D4_kJ_per_mol": 95.9}, "rates": [{"celsius": 25, "barrier_by_ωB97M-V_kJ_per_mol": 74.7, "log10_of_the_rate_per_second_with_1_mol_per_L_of_etchant": {"ωB97M-V": -0.3, "PBE0-D3(BJ)": -0.6, "r²SCAN-D4": 0.6, "LC-ωPBE-D3(BJ)": -3.1, "CCSD(T)": -2.9, "ωB97M-V in C-PCM": -2.7}, "log10_of_the_dilute_rate_constant_from_the_separate_reactants_by_ωB97M-V_L_per_mol_s": -0.3}, {"celsius": 80, "barrier_by_ωB97M-V_kJ_per_mol": 84.8, "log10_of_the_rate_per_second_with_1_mol_per_L_of_etchant": {"ωB97M-V": 0.3, "PBE0-D3(BJ)": 0.1, "r²SCAN-D4": 1.1, "LC-ωPBE-D3(BJ)": -2.0, "CCSD(T)": -1.9, "ωB97M-V in C-PCM": -1.7}}], "another_path": {"mechanism": "associative: the centre takes a new group, and the bond breaks afterwards", "points": ["the reactants' complex", "saddle 1", "intermediate 1", {"point": "saddle 4", "what": "Between the two ends of its descents, Si2–Si5 breaks, H10 moves from O1 to Si5 and H23 moves from O9 to O1.", "unstable_mode_per_cm": "88i", "that_mode_mostly_changes": ["Si5–H10", "Si2–Si5"], "free_energy_at_25_C_kJ_per_mol": {"ωB97M-V": 76.0, "PBE0-D3(BJ)": 79.4, "r²SCAN-D4": 75.0, "LC-ωPBE-D3(BJ)": 96.4, "CCSD(T)": 87.1, "ωB97M-V in C-PCM": 89.4}, "energy_without_thermal_terms_by_ωB97M-V_kJ_per_mol": 19.0, "centre": "Si2", "centre's_charge": 1.56, "centre's_neighbours": [{"atoms": "Si2–Si5", "group": "SiH₃, which leaves", "length_ang": 3.372, "bond_order": 0.15, "charge": -0.24}, {"atoms": "Si2–O1", "group": "OH", "length_ang": 1.654, "bond_order": 0.73, "charge": -0.87, "hydrogen_bonds_accepted": 1, "angle_from_the_leaving_atom": 74}, {"atoms": "Si2–F3", "group": "F", "length_ang": 1.627, "bond_order": 0.61, "charge": -0.59, "hydrogen_bonds_accepted": 0, "angle_from_the_leaving_atom": 174}, {"atoms": "Si2–Si4", "group": "SiH₃", "length_ang": 2.325, "bond_order": 0.94, "charge": 0.34, "angle_from_the_leaving_atom": 75}, {"atoms": "Si2–F6", "group": "F", "length_ang": 1.626, "bond_order": 0.61, "charge": -0.57, "hydrogen_bonds_accepted": 1, "angle_from_the_leaving_atom": 81}], "other_changing_bonds": [{"atoms": "Si5–H10", "length_ang": 2.516, "bond_order": 0.08}]}, "the products' complex"], "barrier_at_25_C_kJ_per_mol": {"ωB97M-V": 76.0, "PBE0-D3(BJ)": 79.4, "r²SCAN-D4": 75.0, "LC-ωPBE-D3(BJ)": 96.4, "CCSD(T)": 87.1, "ωB97M-V in C-PCM": 89.4}}, "other_minima": [{"point": "intermediate 3", "what": "an adduct", "molecules": "Si₃H₈OF₂ + 3 H₂O", "free_energy_at_25_C_kJ_per_mol": {"ωB97M-V": 13.0, "PBE0-D3(BJ)": 20.8, "r²SCAN-D4": 17.0, "LC-ωPBE-D3(BJ)": 17.2, "CCSD(T)": 20.0, "ωB97M-V in C-PCM": 17.6}, "energy_without_thermal_terms_by_ωB97M-V_kJ_per_mol": -41.3, "centre": "Si2", "centre's_charge": 1.13, "centre's_neighbours": [{"atoms": "Si2–Si5", "group": "SiH₃, which leaves", "length_ang": 2.352, "bond_order": 0.93, "charge": 0.34}, {"atoms": "Si2–O1", "group": "OH₂", "length_ang": 1.996, "bond_order": 0.37, "charge": -0.73, "hydrogen_bonds_accepted": 0, "angle_from_the_leaving_atom": 90}, {"atoms": "Si2–F3", "group": "F", "length_ang": 1.719, "bond_order": 0.48, "charge": -0.65, "hydrogen_bonds_accepted": 0, "angle_from_the_leaving_atom": 92}, {"atoms": "Si2–Si4", "group": "SiH₃", "length_ang": 2.352, "bond_order": 0.93, "charge": 0.33, "angle_from_the_leaving_atom": 126}, {"atoms": "Si2–F6", "group": "F", "length_ang": 1.665, "bond_order": 0.57, "charge": -0.58, "hydrogen_bonds_accepted": 1, "angle_from_the_leaving_atom": 117}]}], "net_reaction": {"about": "That bond's reaction with the neutral reagent, between separate molecules in the continuum with no explicit water, each at 1 mol/L but for water, which is pure. Against eight measured equilibria, ωB97M-V's net reactions are 28 kJ/mol (109%) too favourable for the four in which HF replaces a borate's OH, and 6 (47%) off on average for the rest. Against the NBS tables (Wagman et al., J. Phys. Chem. Ref. Data 11, Suppl. 2, 1982), ωB97M-V in SMD hydrates a lone HF 14 kJ/mol (43%) too weakly, and a water 4 kJ/mol (16%) too strongly, which by itself makes the side with HF too high.", "smiles": "F + O[Si](F)([SiH3])[SiH3] >> O[Si](F)(F)[SiH3] + [SiH4]", "free_energy_at_25_C_kJ_per_mol": {"ωB97M-V": -162.2, "PBE0-D3(BJ)": -139.0, "r²SCAN-D4": -157.2, "LC-ωPBE-D3(BJ)": -146.5, "CCSD(T)": -158.1, "ωB97M-V in C-PCM": -164.0}, "energy_without_thermal_terms_by_ωB97M-V_kJ_per_mol": -154.2}, "other_saddles_or_held_points": {"about": "These are the structures' own B3LYP-D4 energies, with no thermal terms, above the reactants' complex. None is on the paths above.", "list": [{"between": ["the reactants' complex", "intermediate 3"], "is_a_saddle": true, "energy_kJ_per_mol": 35.9, "changing_bonds_ang": ["Si–F 2.20", "F–H 1.34", "O–H 1.07"]}, {"between": ["the products' complex", "intermediate 3"], "is_a_saddle": true, "energy_kJ_per_mol": 86.4, "changing_bonds_ang": ["O–H 1.54", "Si–Si 3.12", "Si–H 2.56", "O–H 1.43", "O–H 1.03", "O–H 1.06"]}, {"between": ["intermediate 3", "intermediate 2"], "is_a_saddle": true, "energy_kJ_per_mol": 86.9, "changing_bonds_ang": ["O–H 1.54", "Si–Si 3.19", "O–H 1.02"]}]}, "starts_in_the_search": 8190, "series": ["Si(SiH₃)–SiH₃, with OH or F on the centre, in which what changes is the number of F groups on the centre", "Si(SiH₃)(OH)F–SiH₃ with each etchant"], "structures_ang": {"the separate cluster": ["O -1.925 -0.718 -0.104", "Si -0.412 -0.318 0.420", "F -0.240 -0.912 1.942", "Si 1.274 -1.347 -0.865", "Si -0.377 2.029 0.583", "H -2.116 -1.623 -0.398", "H 1.054 -2.817 -0.905", "H 1.236 -0.808 -2.249", "H 2.605 -1.066 -0.268", "H -0.542 2.619 -0.770", "H -1.482 2.493 1.462", "H 0.923 2.468 1.152"], "the reactants' complex": ["O 1.125 -0.515 0.925", "Si 0.644 -1.555 -0.254", "F 1.852 -2.647 -0.474", "Si 0.358 -0.472 -2.330", "Si -1.224 -2.742 0.550", "F 0.299 3.155 -0.573", "O -0.799 0.780 2.449", "O -1.659 2.040 0.264", "O 2.429 1.655 0.226", "H 1.671 0.292 0.666", "H 0.111 -1.483 -3.390", "H -0.817 0.434 -2.248", "H 1.564 0.321 -2.684", "H -1.568 -3.841 -0.388", "H -0.938 -3.313 1.893", "H -2.379 -1.813 0.652", "H -0.545 2.669 -0.227", "H -1.413 0.136 2.834", "H -0.089 0.243 2.030", "H -1.406 1.540 1.095", "H -1.950 1.366 -0.372", "H 3.017 1.507 -0.530", "H 1.716 2.241 -0.113"], "saddle 1": ["O 1.033 -1.124 -0.669", "Si 1.382 -0.274 0.737", "F 2.970 0.059 0.346", "Si 1.579 -1.593 2.667", "Si 0.463 1.881 0.883", "F -0.792 -0.754 1.229", "O -2.625 -0.528 -0.251", "O -2.038 0.745 -2.373", "O 0.580 0.390 -2.945", "H 1.105 1.203 -2.883", "H 0.893 -0.943 3.815", "H 0.966 -2.930 2.447", "H 3.002 -1.805 3.054", "H -0.709 2.030 -0.017", "H 1.452 2.937 0.525", "H 0.016 2.141 2.278", "H 0.180 -1.585 -0.650", "H -2.360 -0.013 -1.111", "H -2.924 -1.414 -0.520", "H -2.199 1.691 -2.233", "H -1.071 0.671 -2.599", "H -1.755 -0.637 0.437", "H 0.852 -0.150 -2.167"], "intermediate 1": ["O 1.128 0.698 -0.953", "Si 0.372 -0.835 -1.118", "F 1.932 -1.618 -1.164", "Si -0.233 -1.552 -3.278", "Si -0.291 -1.908 0.872", "F -1.211 0.037 -1.078", "O 0.397 2.354 0.859", "O -2.108 1.917 0.580", "O 1.181 1.389 3.126", "H 2.096 0.640 -0.983", "H -1.464 -2.393 -3.223", "H -0.556 -0.385 -4.150", "H 0.808 -2.353 -3.984", "H -1.567 -2.657 0.680", "H 0.704 -2.873 1.419", "H -0.552 -0.899 1.942", "H 0.727 1.714 0.124", "H 0.724 1.980 1.751", "H -0.628 2.257 0.843", "H -2.531 1.532 1.364", "H -1.934 1.159 -0.027", "H 2.147 1.322 3.198", "H 0.860 0.474 3.199"], "saddle 2": ["O 1.169 0.917 0.906", "Si 1.830 -0.441 0.239", "F 2.499 -1.054 1.601", "Si 0.563 -2.177 -0.651", "Si 0.815 0.870 -2.539", "F 3.180 -0.082 -0.584", "O -2.310 -0.268 1.631", "O -2.047 0.785 -0.642", "O -0.461 0.588 3.081", "H 0.675 1.463 0.269", "H 0.740 -3.424 0.151", "H -0.868 -1.800 -0.615", "H 0.998 -2.450 -2.040", "H -0.297 1.151 -3.537", "H 1.717 0.034 -3.422", "H 1.548 2.198 -2.627", "H -2.211 1.741 -0.605", "H -2.200 -1.232 1.538", "H -2.177 0.162 0.685", "H -1.147 0.692 -1.045", "H 0.221 0.819 2.405", "H -0.691 1.419 3.527", "H -1.549 0.089 2.272"], "intermediate 2": ["O -0.150 0.696 1.224", "Si -1.705 0.245 1.153", "F -2.445 0.883 2.442", "Si -2.100 -2.053 1.014", "Si 2.032 -1.599 0.737", "F -2.415 1.028 -0.072", "O 0.443 2.112 -2.256", "O 0.669 3.016 0.058", "O 0.217 -0.374 -1.909", "H 0.571 -0.019 0.966", "H -1.494 -2.707 2.197", "H -1.491 -2.575 -0.232", "H -3.566 -2.286 1.001", "H 1.732 -2.656 1.784", "H 2.457 -2.512 -0.400", "H 3.404 -1.159 1.213", "H 0.721 -0.648 -1.100", "H -0.386 2.448 -2.642", "H 0.553 2.536 -1.289", "H 0.426 2.223 0.599", "H 1.589 3.226 0.288", "H 0.588 -0.901 -2.635", "H 0.349 1.076 -2.140"], "saddle 3": ["O -0.859 -0.613 -0.151", "Si -0.049 -1.414 -1.301", "F 1.436 -0.773 -1.453", "Si 0.064 -3.700 -0.851", "Si -1.621 2.611 -0.716", "F -0.701 -1.102 -2.744", "O 2.648 1.342 0.155", "O 0.482 1.915 1.502", "O -0.180 -0.386 2.574", "H -0.988 0.376 -0.194", "H 0.714 -3.876 0.469", "H 0.860 -4.355 -1.916", "H -1.317 -4.238 -0.827", "H -2.920 3.157 -0.174", "H -1.026 3.847 -1.350", "H -2.114 1.882 -1.947", "H 1.347 1.704 1.015", "H 3.370 0.995 0.703", "H 2.394 0.603 -0.426", "H 0.223 1.070 1.999", "H -0.547 -0.731 1.734", "H -0.927 -0.366 3.194", "H -0.290 2.051 0.704"], "the products' complex": ["O -0.758 0.643 0.159", "Si -1.944 0.200 1.147", "F -1.537 0.532 2.678", "Si -2.532 -2.041 0.874", "Si 1.833 -1.377 0.944", "F -3.236 1.151 0.924", "O 1.958 1.919 -2.148", "O 0.804 2.679 0.186", "O 0.074 -0.081 -2.398", "H 0.985 -1.116 2.132", "H -1.449 -2.892 1.422", "H -2.705 -2.305 -0.575", "H -3.802 -2.303 1.595", "H 2.942 -2.284 1.334", "H 1.025 -2.027 -0.115", "H 2.399 -0.104 0.439", "H -0.299 0.056 -1.499", "H 1.848 2.548 -2.878", "H 1.302 2.490 -0.654", "H -0.165 1.472 0.243", "H 1.462 2.620 0.896", "H 0.472 -0.965 -2.368", "H 1.322 1.185 -2.339"], "saddle 4": ["O 0.780 -0.961 -0.918", "Si 0.093 0.277 -1.774", "F 1.291 0.613 -2.822", "Si -1.876 -0.075 -2.959", "Si -2.172 -0.603 0.564", "F 0.097 1.644 -0.893", "O 2.314 2.183 0.968", "O 0.696 -0.913 3.026", "O 2.349 -0.364 1.167", "H 0.055 -1.331 -0.354", "H -1.716 0.365 -4.375", "H -2.169 -1.527 -2.938", "H -2.976 0.698 -2.340", "H -2.808 0.756 0.806", "H -1.824 -0.903 2.027", "H -3.443 -1.436 0.505", "H 0.824 -1.798 3.406", "H 3.113 2.557 0.561", "H 1.604 2.329 0.318", "H -0.206 -0.927 2.643", "H 1.699 -0.605 1.938", "H 2.394 0.666 1.117", "H 1.884 -0.648 0.328"], "intermediate 3": ["O -0.052 -0.934 -0.498", "Si -0.576 0.965 -0.178", "F -1.026 2.582 0.194", "Si 1.414 1.683 -1.204", "Si -2.623 0.571 -1.268", "F -0.495 0.589 1.443", "O 2.290 -1.555 0.538", "O 2.104 0.263 2.578", "O -1.823 -2.683 0.442", "H -0.706 -1.611 -0.156", "H 2.253 2.399 -0.203", "H 2.231 0.598 -1.808", "H 1.069 2.654 -2.277", "H -3.735 0.666 -0.280", "H -2.718 -0.744 -1.952", "H -2.833 1.639 -2.283", "H -2.529 -2.877 -0.196", "H 3.030 -1.357 -0.056", "H 0.851 -1.203 -0.137", "H 2.614 1.077 2.442", "H 2.361 -0.900 1.277", "H 1.185 0.508 2.363", "H -2.285 -2.330 1.219"]}, "run_times": ["search by a learned potential (OrbMol-v2) plus a model of solvation, 3 runs (11 to 23 atoms): 73 to 1,343 s each on 16 vCPUs (AMD EPYC, Intel Xeon).", "convergence of saddles, with the descents to their ends, by B3LYP-D4 in C-PCM water, in PySCF, 7 runs (23 atoms): 371 to 904 s each on 8 vCPUs (AMD EPYC, Intel Xeon).", "relaxation of the lowest candidates by B3LYP-D4 in C-PCM water, in PySCF, 6 runs (23 atoms): 62 to 395 s each on 8 vCPUs (AMD EPYC, Intel Xeon).", "vibrations by B3LYP-D4 in C-PCM water, in PySCF, 9 runs (23 atoms): 408 to 1,005 s each on 16 vCPUs (AMD EPYC, Intel Xeon).", "def2-TZVPD single points in PySCF, in four functionals in SMD water, and in ωB97M-V also in C-PCM and a vacuum, 16 runs (2 to 23 atoms): 11 to 940 s each on 4 vCPUs (AMD EPYC, Intel Xeon).", "relaxation of the lowest candidates by B3LYP-D4 in C-PCM water, in PySCF, 5 runs (2 to 12 atoms): 12 to 141 s each on 4 vCPUs (AMD EPYC).", "vibrations by B3LYP-D4 in C-PCM water, in PySCF, 5 runs (2 to 12 atoms): 7 to 212 s each on 4 vCPUs (AMD EPYC).", "search by a learned potential (OrbMol-v2) plus a model of solvation, 3 runs (2 to 9 atoms): 11 to 184 s each on 4 vCPUs (AMD EPYC)."]}